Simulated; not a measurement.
{"material": "amorphous Lu₂Ti₂O₇ on GaN", "family": "amorphous insulators on GaN and silicon carbide", "design": {"channel": "GaN", "host": "Lu", "guest": "Ti", "share": 0.5, "nitrogen": 0}, "what": "one periodic stack of amorphous Lu₂Ti₂O₇ and GaN(0001), with two interfaces", "formula": "Ga120Lu20Ti20H18N120O79", "method": "Quenched from the melt with the learned potential PET-MAD, and partly relaxed in r²SCAN with the channel's inner planes held. The barriers use this stack's line-up, HSE06 edges for the channel, and dielectric-dependent PBE0 edges for the vibrating glass. The channel is two mirrored halves, whose backs are capped with hydrogen and face each other across a gap.", "check_against_measurements": {"summary": "Barriers for holes were compared with 18 photoemission values from three groups, mostly of simple oxides on GaN. A change of insulator within one group's values was 0.63 eV off, against 1.03 eV for predicting no change, but among the metal oxides alone it was hardly better than predicting no change. Barriers for electrons failed the same check (1.6 eV off, no better than no change), and oxynitrides, the interface's own dipole and the other properties are unchecked.", "properties": {"barrier for holes": {"bar": "missed, with an error in a change of 0.63 eV, where 0.5 was allowed and predicting no change gives 1.03", "least_change_taken_as_resolved": "0.65 eV"}}, "failed": {"barrier for electrons": "an error in a change of 1.63 eV, against a bar of 0.50 and 1.60 for predicting no change"}}, "known_limit": "Against 12 measured cases on GaN and SiC, ten of this method's conduction edges were within about 0.8 eV, as often high as low. MgO's was about 3 eV too low, and that of an oxide of Al and Ti 1.5 eV too high. So a change in the barrier for electrons between insulators was no better than predicting none.", "caveats": ["By our own rule, a cell is partly crystallised if its cations' strongest Bragg peak is over half a perfect crystal's. Glassy ones have 0.15 to 0.4 of it, and some lie between.", "The hybrid's gaps of these glasses can miss those of real films by about 2 eV either way. Silica's is 9.9 eV against a measured 8.9 (Afanas'ev and Stesmans, 2000), and MgO's barriers on GaN are 2.3 eV for holes and 0.1 for electrons, against a measured 1.2 and 2.8 (Supardan and colleagues, 2019)."], "against_photoemission": "This very pair wasn't compared. In the check's TiO₂ on GaN, the insulator's conduction edge over the channel's valence edge is 0.53 eV above one group's measured value, and the barrier for holes is 0.34 eV above one group's measured value. This design may miss by another amount.", "quench_ps": 13.8, "partly_crystallised": false, "strongest_bragg_peak_of_the_cations": 0.205, "barriers_ev": {"electrons": 0.833, "holes": 1.157}, "r2scan_gap_at_one_k_point_ev": 2.344, "largest_force_left_ev_angstrom": 0.154, "structure_from_learned_potential": {"lattice_angstrom": [[9.567, 5.524, 0.0], [-9.567, 5.524, 0.0], [0.0, 0.0, 45.145]], "sites_fractional": [["Ga", 0.0026, 0.5031, 0.6241], ["Ga", 0.1652, 0.8369, 0.6204], ["Ga", 0.9989, 0.0021, 0.6209], ["Ga", 0.1675, 0.3397, 0.6233], ["Ga", 0.3384, 0.6712, 0.6241], ["Ga", 0.3326, 0.1716, 0.6194], ["Ga", 0.5, 0.5037, 0.6214], ["Ga", 0.6678, 0.8442, 0.6214], ["Ga", 0.4949, 0.9995, 0.6182], ["Ga", 0.6641, 0.3344, 0.6206], ["Ga", 0.8338, 0.6701, 0.6225], ["Ga", 0.8324, 0.1711, 0.6215], ["N", 0.1695, 0.6698, 0.609], ["N", 0.3303, 0.0044, 0.6057], ["N", 0.1663, 0.1721, 0.6077], ["N", 0.3342, 0.5032, 0.608], ["N", 0.4976, 0.834, 0.6063], ["N", 0.4996, 0.3382, 0.6068], ["N", 0.6668, 0.6723, 0.6087], ["N", 0.8342, 0.0055, 0.6066], ["N", 0.6641, 0.1685, 0.607], ["N", 0.8344, 0.5017, 0.6084], ["N", 0.998, 0.8348, 0.6068], ["N", 0.0004, 0.3379, 0.6078], ["Ga", 0.1673, 0.6665, 0.565], ["Ga", 0.3325, 0.0003, 0.5631], ["Ga", 0.1662, 0.1677, 0.5642], ["Ga", 0.3331, 0.5003, 0.5646], ["Ga", 0.4992, 0.8322, 0.5636], ["Ga", 0.5002, 0.3343, 0.5635], ["Ga", 0.667, 0.6676, 0.5646], ["Ga", 0.8334, 0.0007, 0.5639], ["Ga", 0.6671, 0.1672, 0.5637], ["Ga", 0.8345, 0.5006, 0.5647], ["Ga", 0.9995, 0.8334, 0.5639], ["Ga", 0.0003, 0.3343, 0.5646], ["N", 0.0, 0.5, 0.5498], ["N", 0.1667, 0.8333, 0.5498], ["N", 0.0, 0.0, 0.5498], ["N", 0.1667, 0.3333, 0.5498], ["N", 0.3333, 0.6667, 0.5498], ["N", 0.3333, 0.1667, 0.5498], ["N", 0.5, 0.5, 0.5498], ["N", 0.6667, 0.8333, 0.5498], ["N", 0.5, 0.0, 0.5498], ["N", 0.6667, 0.3333, 0.5498], ["N", 0.8333, 0.6667, 0.5498], ["N", 0.8333, 0.1667, 0.5498], ["Ga", 0.0, 0.5, 0.5064], ["Ga", 0.1667, 0.8333, 0.5064], ["Ga", 0.0, 0.0, 0.5064], ["Ga", 0.1667, 0.3333, 0.5064], ["Ga", 0.3333, 0.6667, 0.5064], ["Ga", 0.3333, 0.1667, 0.5064], ["Ga", 0.5, 0.5, 0.5064], ["Ga", 0.6667, 0.8333, 0.5064], ["Ga", 0.5, 0.0, 0.5064], ["Ga", 0.6667, 0.3333, 0.5064], ["Ga", 0.8333, 0.6667, 0.5064], ["Ga", 0.8333, 0.1667, 0.5064], ["N", 0.1667, 0.6667, 0.4923], ["N", 0.3333, 1.0, 0.4923], ["N", 0.1667, 0.1667, 0.4923], ["N", 0.3333, 0.5, 0.4923], ["N", 0.5, 0.8333, 0.4923], ["N", 0.5, 0.3333, 0.4923], ["N", 0.6667, 0.6667, 0.4923], ["N", 0.8333, 1.0, 0.4923], ["N", 0.6667, 0.1667, 0.4923], ["N", 0.8333, 0.5, 0.4923], ["N", 0.0, 0.8333, 0.4923], ["N", 1.0, 0.3333, 0.4923], ["Ga", 0.1667, 0.6667, 0.4489], ["Ga", 0.3333, 1.0, 0.4489], ["Ga", 0.1667, 0.1667, 0.4489], ["Ga", 0.3333, 0.5, 0.4489], ["Ga", 0.5, 0.8333, 0.4489], ["Ga", 0.5, 0.3333, 0.4489], ["Ga", 0.6667, 0.6667, 0.4489], ["Ga", 0.8333, 1.0, 0.4489], ["Ga", 0.6667, 0.1667, 0.4489], ["Ga", 0.8333, 0.5, 0.4489], ["Ga", 0.0, 0.8333, 0.4489], ["Ga", 1.0, 0.3333, 0.4489], ["N", 0.0, 0.5, 0.4347], ["N", 0.1667, 0.8333, 0.4347], ["N", 0.0, 0.0, 0.4347], ["N", 0.1667, 0.3333, 0.4347], ["N", 0.3333, 0.6667, 0.4347], ["N", 0.3333, 0.1667, 0.4347], ["N", 0.5, 0.5, 0.4347], ["N", 0.6667, 0.8333, 0.4347], ["N", 0.5, 0.0, 0.4347], ["N", 0.6667, 0.3333, 0.4347], ["N", 0.8333, 0.6667, 0.4347], ["N", 0.8333, 0.1667, 0.4347], ["Ga", 0.0, 0.5, 0.3914], ["Ga", 0.1667, 0.8333, 0.3914], ["Ga", 0.0, 0.0, 0.3914], ["Ga", 0.1667, 0.3333, 0.3914], ["Ga", 0.3333, 0.6667, 0.3914], ["Ga", 0.3333, 0.1667, 0.3914], ["Ga", 0.5, 0.5, 0.3914], ["Ga", 0.6667, 0.8333, 0.3914], ["Ga", 0.5, 0.0, 0.3914], ["Ga", 0.6667, 0.3333, 0.3914], ["Ga", 0.8333, 0.6667, 0.3914], ["Ga", 0.8333, 0.1667, 0.3914], ["N", 0.1667, 0.6667, 0.3772], ["N", 0.3333, 1.0, 0.3772], ["N", 0.1667, 0.1667, 0.3772], ["N", 0.3333, 0.5, 0.3772], ["N", 0.5, 0.8333, 0.3772], ["N", 0.5, 0.3333, 0.3772], ["N", 0.6667, 0.6667, 0.3772], ["N", 0.8333, 1.0, 0.3772], ["N", 0.6667, 0.1667, 0.3772], ["N", 0.8333, 0.5, 0.3772], ["N", 0.0, 0.8333, 0.3772], ["N", 1.0, 0.3333, 0.3772], ["H", 0.3333, 1.0, 0.3546], ["H", 0.1667, 0.1667, 0.3546], ["H", 0.3333, 0.5, 0.3546], ["H", 0.5, 0.8333, 0.3546], ["H", 0.6667, 0.6667, 0.3546], ["H", 0.6667, 0.1667, 0.3546], ["H", 0.8333, 0.5, 0.3546], ["H", 0.0, 0.8333, 0.3546], ["H", 1.0, 0.3333, 0.3546], ["Ga", 0.9974, 0.5001, 0.0006], ["Ga", 0.1667, 0.8333, 0.0006], ["Ga", 0.002, 0.0011, 0.997], ["Ga", 0.1656, 0.3333, 0.0017], ["Ga", 0.3332, 0.668, 0.004], ["Ga", 0.3299, 0.1621, 0.9973], ["Ga", 0.5017, 0.4999, 0.0039], ["Ga", 0.6672, 0.8395, 0.0025], ["Ga", 0.4996, 0.0017, 0.9986], ["Ga", 0.6672, 0.3332, 0.9994], ["Ga", 0.8354, 0.6677, 0.0011], ["Ga", 0.8346, 0.1713, 0.9978], ["N", 0.1642, 0.6664, 0.0147], ["N", 0.3329, 0.0004, 0.0141], ["N", 0.1672, 0.1665, 0.0133], ["N", 0.3332, 0.4991, 0.0156], ["N", 0.4992, 0.8368, 0.0152], ["N", 0.4971, 0.329, 0.0131], ["N", 0.6671, 0.6692, 0.0154], ["N", 0.8389, 0.0062, 0.013], ["N", 0.6674, 0.1663, 0.0136], ["N", 0.8299, 0.4998, 0.015], ["N", 0.001, 0.8364, 0.0138], ["N", 0.0008, 0.335, 0.0145], ["Ga", 0.1654, 0.6666, 0.0579], ["Ga", 0.3338, 0.0004, 0.0571], ["Ga", 0.167, 0.1658, 0.0569], ["Ga", 0.3329, 0.4993, 0.0586], ["Ga", 0.5004, 0.835, 0.0581], ["Ga", 0.4994, 0.3311, 0.0572], ["Ga", 0.6674, 0.6674, 0.0582], ["Ga", 0.8357, 0.0023, 0.0568], ["Ga", 0.667, 0.1663, 0.0568], ["Ga", 0.8324, 0.4996, 0.0577], ["Ga", 0.0004, 0.8345, 0.0572], ["Ga", 0.9995, 0.3332, 0.0575], ["N", 0.0, 0.5, 0.0717], ["N", 0.1667, 0.8333, 0.0717], ["N", 0.0, 0.0, 0.0717], ["N", 0.1667, 0.3333, 0.0717], ["N", 0.3333, 0.6667, 0.0717], ["N", 0.3333, 0.1667, 0.0717], ["N", 0.5, 0.5, 0.0717], ["N", 0.6667, 0.8333, 0.0717], ["N", 0.5, 0.0, 0.0717], ["N", 0.6667, 0.3333, 0.0717], ["N", 0.8333, 0.6667, 0.0717], ["N", 0.8333, 0.1667, 0.0717], ["Ga", 0.0, 0.5, 0.1151], ["Ga", 0.1667, 0.8333, 0.1151], ["Ga", 0.0, 0.0, 0.1151], ["Ga", 0.1667, 0.3333, 0.1151], ["Ga", 0.3333, 0.6667, 0.1151], ["Ga", 0.3333, 0.1667, 0.1151], ["Ga", 0.5, 0.5, 0.1151], ["Ga", 0.6667, 0.8333, 0.1151], ["Ga", 0.5, 0.0, 0.1151], ["Ga", 0.6667, 0.3333, 0.1151], ["Ga", 0.8333, 0.6667, 0.1151], ["Ga", 0.8333, 0.1667, 0.1151], ["N", 0.1667, 0.6667, 0.1292], ["N", 0.3333, 1.0, 0.1292], ["N", 0.1667, 0.1667, 0.1292], ["N", 0.3333, 0.5, 0.1292], ["N", 0.5, 0.8333, 0.1292], ["N", 0.5, 0.3333, 0.1292], ["N", 0.6667, 0.6667, 0.1292], ["N", 0.8333, 1.0, 0.1292], ["N", 0.6667, 0.1667, 0.1292], ["N", 0.8333, 0.5, 0.1292], ["N", 0.0, 0.8333, 0.1292], ["N", 1.0, 0.3333, 0.1292], ["Ga", 0.1667, 0.6667, 0.1726], ["Ga", 0.3333, 1.0, 0.1726], ["Ga", 0.1667, 0.1667, 0.1726], ["Ga", 0.3333, 0.5, 0.1726], ["Ga", 0.5, 0.8333, 0.1726], ["Ga", 0.5, 0.3333, 0.1726], ["Ga", 0.6667, 0.6667, 0.1726], ["Ga", 0.8333, 1.0, 0.1726], ["Ga", 0.6667, 0.1667, 0.1726], ["Ga", 0.8333, 0.5, 0.1726], ["Ga", 0.0, 0.8333, 0.1726], ["Ga", 1.0, 0.3333, 0.1726], ["N", 0.0, 0.5, 0.1868], ["N", 0.1667, 0.8333, 0.1868], ["N", 0.0, 0.0, 0.1868], ["N", 0.1667, 0.3333, 0.1868], ["N", 0.3333, 0.6667, 0.1868], ["N", 0.3333, 0.1667, 0.1868], ["N", 0.5, 0.5, 0.1868], ["N", 0.6667, 0.8333, 0.1868], ["N", 0.5, 0.0, 0.1868], ["N", 0.6667, 0.3333, 0.1868], ["N", 0.8333, 0.6667, 0.1868], ["N", 0.8333, 0.1667, 0.1868], ["Ga", 0.0, 0.5, 0.2301], ["Ga", 0.1667, 0.8333, 0.2301], ["Ga", 0.0, 0.0, 0.2301], ["Ga", 0.1667, 0.3333, 0.2301], ["Ga", 0.3333, 0.6667, 0.2301], ["Ga", 0.3333, 0.1667, 0.2301], ["Ga", 0.5, 0.5, 0.2301], ["Ga", 0.6667, 0.8333, 0.2301], ["Ga", 0.5, 0.0, 0.2301], ["Ga", 0.6667, 0.3333, 0.2301], ["Ga", 0.8333, 0.6667, 0.2301], ["Ga", 0.8333, 0.1667, 0.2301], ["N", 0.1667, 0.6667, 0.2443], ["N", 0.3333, 1.0, 0.2443], ["N", 0.1667, 0.1667, 0.2443], ["N", 0.3333, 0.5, 0.2443], ["N", 0.5, 0.8333, 0.2443], ["N", 0.5, 0.3333, 0.2443], ["N", 0.6667, 0.6667, 0.2443], ["N", 0.8333, 1.0, 0.2443], ["N", 0.6667, 0.1667, 0.2443], ["N", 0.8333, 0.5, 0.2443], ["N", 0.0, 0.8333, 0.2443], ["N", 1.0, 0.3333, 0.2443], ["H", 0.3333, 1.0, 0.2669], ["H", 0.1667, 0.1667, 0.2669], ["H", 0.3333, 0.5, 0.2669], ["H", 0.5, 0.8333, 0.2669], ["H", 0.6667, 0.6667, 0.2669], ["H", 0.6667, 0.1667, 0.2669], ["H", 0.8333, 0.5, 0.2669], ["H", 0.0, 0.8333, 0.2669], ["H", 1.0, 0.3333, 0.2669], ["Lu", 0.573, 0.2625, 0.7485], ["O", 0.5168, 0.4071, 0.7719], ["Ti", 0.9145, 0.2634, 0.7445], ["Ti", 0.4702, 0.7219, 0.7555], ["O", 0.9313, 0.6604, 0.7945], ["O", 0.5049, 0.8364, 0.7212], ["Lu", 0.9954, 0.1703, 0.6851], ["Lu", 0.6469, 0.494, 0.889], ["Lu", 0.6371, 0.0268, 0.6875], ["O", 0.9934, 0.6393, 0.8533], ["O", 0.7705, 0.2285, 0.8431], ["O", 0.4661, 0.294, 0.8225], ["O", 0.3573, 0.658, 0.6647], ["O", 0.9373, 0.6664, 0.7182], ["O", 0.8224, 0.1704, 0.662], ["O", 0.6933, 0.2077, 0.9055], ["Ti", 0.3803, 0.4135, 0.75], ["O", 0.6367, 0.9874, 0.8127], ["O", 0.1387, 0.8524, 0.763], ["O", 0.6375, 0.6687, 0.9094], ["O", 0.0113, 0.5118, 0.6656], ["O", 0.6455, 0.34, 0.6618], ["O", 0.7612, 0.8128, 0.7115], ["O", 0.2433, 0.1109, 0.857], ["O", 0.5045, 0.5218, 0.9615], ["O", 0.1554, 0.0746, 0.7979], ["Ti", 0.8102, 0.1642, 0.8045], ["O", 0.9418, 0.8517, 0.8303], ["Lu", 0.9011, 0.9033, 0.8748], ["O", 0.844, 0.6709, 0.6631], ["O", 0.1593, 0.3483, 0.6639], ["Ti", 0.3345, 0.0181, 0.6783], ["O", 0.4829, 0.0833, 0.836], ["Ti", 0.6232, 0.2637, 0.826], ["O", 0.8167, 0.0994, 0.7174], ["Ti", 0.8328, 0.3648, 0.9369], ["Lu", 0.3632, 0.8166, 0.9303], ["O", 0.6505, 0.8687, 0.6611], ["Lu", 0.0153, 0.6164, 0.7532], ["O", 0.187, 0.3508, 0.9596], ["Ti", 0.3218, 0.3041, 0.8702], ["O", 0.4039, 0.7789, 0.8429], ["O", 0.7053, 0.8699, 0.8555], ["Lu", 0.3402, 0.8983, 0.7407], ["O", 0.1642, 0.8327, 0.9592], ["Lu", 0.893, 0.4189, 0.8697], ["O", 0.3998, 0.8152, 0.7789], ["O", 0.5264, 0.8795, 0.8995], ["O", 0.4969, 0.0929, 0.7115], ["Lu", 0.1827, 0.5301, 0.6921], ["O", 0.3304, 0.6512, 0.9629], ["O", 0.6893, 0.2575, 0.7902], ["Lu", 0.7532, 0.8667, 0.8087], ["Lu", 0.5003, 0.1592, 0.9285], ["Lu", 0.2063, 0.091, 0.7477], ["O", 0.9277, 0.1056, 0.8214], ["Lu", 0.1754, 0.8255, 0.8729], ["O", 0.2211, 0.9663, 0.7117], ["Ti", 0.1647, 0.9665, 0.9368], ["O", 0.0566, 0.892, 0.9014], ["O", 0.4647, 0.4937, 0.8561], ["O", 0.1013, 0.4617, 0.8564], ["O", 0.4092, 0.5528, 0.7843], ["O", 0.6313, 0.424, 0.713], ["Lu", 0.5494, 0.6936, 0.6882], ["Ti", 0.4924, 0.4854, 0.8108], ["Ti", 0.4393, 0.9036, 0.8165], ["O", 0.3571, 0.5715, 0.9092], ["O", 0.37, 0.2795, 0.722], ["Ti", 0.1636, 0.4878, 0.8917], ["O", 0.8143, 0.478, 0.9079], ["Ti", 0.5058, 0.3505, 0.6837], ["O", 0.2361, 0.3235, 0.8278], ["O", 0.1742, 0.8738, 0.6608], ["O", 0.4849, 0.9953, 0.9584], ["Ti", 0.1075, 0.2315, 0.8024], ["O", 0.4508, 0.3, 0.8957], ["O", 0.2036, 0.6655, 0.7311], ["O", 0.7876, 0.6827, 0.868], ["O", 0.1959, 0.6733, 0.8981], ["O", 0.8439, 0.3776, 0.7375], ["O", 0.723, 0.4393, 0.8462], ["O", 0.035, 0.022, 0.9555], ["O", 0.4126, 0.5644, 0.726], ["Ti", 0.3409, 0.5075, 0.9463], ["O", 0.817, 0.678, 0.9609], ["Ti", 0.8497, 0.6403, 0.8347], ["O", 0.3128, 0.9697, 0.9103], ["Lu", 0.8328, 0.5005, 0.6883], ["O", 0.6625, 0.6313, 0.8138], ["O", 0.2397, 0.9006, 0.8234], ["Ti", 0.0303, 0.8566, 0.7929], ["O", 0.5063, 0.4966, 0.6644], ["O", 0.663, 0.8352, 0.9619], ["O", 0.2087, 0.2831, 0.7654], ["O", 0.987, 0.3145, 0.786], ["O", 0.9103, 0.896, 0.7731], ["Lu", 0.5165, 0.7118, 0.8742], ["Lu", 0.6991, 0.0516, 0.8789], ["O", 0.8588, 0.2048, 0.9575], ["Ti", 0.8261, 0.9436, 0.739], ["O", 0.0638, 0.3386, 0.721], ["Lu", 0.9868, 0.8482, 0.6913], ["O", 0.3551, 0.1804, 0.6623], ["O", 0.8077, 0.08, 0.7687], ["O", 0.9962, 0.0057, 0.6613], ["O", 0.3172, 0.134, 0.9561], ["O", 0.0107, 0.0309, 0.7231], ["O", 0.6463, 0.8001, 0.7656], ["O", 0.8782, 0.0591, 0.8968], ["O", 0.9604, 0.4902, 0.9613], ["O", 0.6638, 0.318, 0.9584], ["Lu", 0.0069, 0.1875, 0.9305], ["O", 0.3899, 0.0908, 0.7689], ["Ti", 0.3095, 0.0938, 0.822], ["Ti", 0.6729, 0.6911, 0.948], ["O", 0.1963, 0.3115, 0.8944], ["O", 0.9915, 0.3736, 0.9096], ["O", 0.4639, 0.9853, 0.6588]]}, "structure_after_r2scan": {"lattice_angstrom": [[9.567, 5.524, 0.0], [-9.567, 5.524, 0.0], [0.0, 0.0, 45.145]], "sites_fractional": [["Ga", 0.0028, 0.4999, 0.624], ["Ga", 0.1655, 0.8341, 0.6202], ["Ga", 0.9987, 0.9982, 0.6209], ["Ga", 0.1669, 0.3353, 0.6232], ["Ga", 0.3384, 0.6674, 0.624], ["Ga", 0.3327, 0.1682, 0.6195], ["Ga", 0.4998, 0.5, 0.6214], ["Ga", 0.6676, 0.8402, 0.6214], ["Ga", 0.4952, 0.9965, 0.618], ["Ga", 0.6641, 0.3314, 0.6204], ["Ga", 0.8341, 0.6664, 0.6225], ["Ga", 0.8324, 0.1677, 0.6216], ["N", 0.1698, 0.667, 0.609], ["N", 0.3308, 0.0019, 0.6057], ["N", 0.1665, 0.1684, 0.6077], ["N", 0.334, 0.4996, 0.6079], ["N", 0.4977, 0.831, 0.6063], ["N", 0.4994, 0.335, 0.6067], ["N", 0.6668, 0.6688, 0.6087], ["N", 0.8342, 0.0023, 0.6067], ["N", 0.6645, 0.1657, 0.6069], ["N", 0.8346, 0.4985, 0.6082], ["N", 0.998, 0.8315, 0.6067], ["N", 0.0003, 0.3347, 0.6078], ["Ga", 0.1674, 0.6661, 0.565], ["Ga", 0.3326, 0.0002, 0.5631], ["Ga", 0.1663, 0.1674, 0.5643], ["Ga", 0.333, 0.4999, 0.5646], ["Ga", 0.4992, 0.8318, 0.5637], ["Ga", 0.5, 0.334, 0.5636], ["Ga", 0.667, 0.6672, 0.5647], ["Ga", 0.8333, 0.0004, 0.564], ["Ga", 0.6672, 0.1669, 0.5638], ["Ga", 0.8346, 0.5003, 0.5647], ["Ga", 0.9994, 0.8331, 0.5639], ["Ga", 0.0003, 0.3339, 0.5647], ["N", 0.0, 0.5, 0.5498], ["N", 0.1667, 0.8333, 0.5498], ["N", 0.0, 0.0, 0.5498], ["N", 0.1667, 0.3333, 0.5498], ["N", 0.3333, 0.6667, 0.5498], ["N", 0.3333, 0.1667, 0.5498], ["N", 0.5, 0.5, 0.5498], ["N", 0.6667, 0.8333, 0.5498], ["N", 0.5, 0.0, 0.5498], ["N", 0.6667, 0.3333, 0.5498], ["N", 0.8333, 0.6667, 0.5498], ["N", 0.8333, 0.1667, 0.5498], ["Ga", 0.0, 0.5, 0.5064], ["Ga", 0.1667, 0.8333, 0.5064], ["Ga", 0.0, 0.0, 0.5064], ["Ga", 0.1667, 0.3333, 0.5064], ["Ga", 0.3333, 0.6667, 0.5064], ["Ga", 0.3333, 0.1667, 0.5064], ["Ga", 0.5, 0.5, 0.5064], ["Ga", 0.6667, 0.8333, 0.5064], ["Ga", 0.5, 0.0, 0.5064], ["Ga", 0.6667, 0.3333, 0.5064], ["Ga", 0.8333, 0.6667, 0.5064], ["Ga", 0.8333, 0.1667, 0.5064], ["N", 0.1667, 0.6667, 0.4923], ["N", 0.3333, 1.0, 0.4923], ["N", 0.1667, 0.1667, 0.4923], ["N", 0.3333, 0.5, 0.4923], ["N", 0.5, 0.8333, 0.4923], ["N", 0.5, 0.3333, 0.4923], ["N", 0.6667, 0.6667, 0.4923], ["N", 0.8333, 1.0, 0.4923], ["N", 0.6667, 0.1667, 0.4923], ["N", 0.8333, 0.5, 0.4923], ["N", 0.0, 0.8333, 0.4923], ["N", 1.0, 0.3333, 0.4923], ["Ga", 0.1667, 0.6667, 0.4489], ["Ga", 0.3333, 1.0, 0.4489], ["Ga", 0.1667, 0.1667, 0.4489], ["Ga", 0.3333, 0.5, 0.4489], ["Ga", 0.5, 0.8333, 0.4489], ["Ga", 0.5, 0.3333, 0.4489], ["Ga", 0.6667, 0.6667, 0.4489], ["Ga", 0.8333, 1.0, 0.4489], ["Ga", 0.6667, 0.1667, 0.4489], ["Ga", 0.8333, 0.5, 0.4489], ["Ga", 0.0, 0.8333, 0.4489], ["Ga", 1.0, 0.3333, 0.4489], ["N", 0.0, 0.5, 0.4347], ["N", 0.1667, 0.8333, 0.4347], ["N", 0.0, 0.0, 0.4347], ["N", 0.1667, 0.3333, 0.4347], ["N", 0.3333, 0.6667, 0.4347], ["N", 0.3333, 0.1667, 0.4347], ["N", 0.5, 0.5, 0.4347], ["N", 0.6667, 0.8333, 0.4347], ["N", 0.5, 0.0, 0.4347], ["N", 0.6667, 0.3333, 0.4347], ["N", 0.8333, 0.6667, 0.4347], ["N", 0.8333, 0.1667, 0.4347], ["Ga", 0.0, 0.5, 0.3914], ["Ga", 0.1667, 0.8333, 0.3914], ["Ga", 0.0, 0.0, 0.3914], ["Ga", 0.1667, 0.3333, 0.3914], ["Ga", 0.3333, 0.6667, 0.3914], ["Ga", 0.3333, 0.1667, 0.3914], ["Ga", 0.5, 0.5, 0.3914], ["Ga", 0.6667, 0.8333, 0.3914], ["Ga", 0.5, 0.0, 0.3914], ["Ga", 0.6667, 0.3333, 0.3914], ["Ga", 0.8333, 0.6667, 0.3914], ["Ga", 0.8333, 0.1667, 0.3914], ["N", 0.1667, 0.6667, 0.3772], ["N", 0.3333, 1.0, 0.3772], ["N", 0.1667, 0.1667, 0.3772], ["N", 0.3333, 0.5, 0.3772], ["N", 0.5, 0.8333, 0.3772], ["N", 0.5, 0.3333, 0.3772], ["N", 0.6667, 0.6667, 0.3772], ["N", 0.8333, 1.0, 0.3772], ["N", 0.6667, 0.1667, 0.3772], ["N", 0.8333, 0.5, 0.3772], ["N", 0.0, 0.8333, 0.3772], ["N", 1.0, 0.3333, 0.3772], ["H", 0.3333, 1.0, 0.3546], ["H", 0.1667, 0.1667, 0.3546], ["H", 0.3333, 0.5, 0.3546], ["H", 0.5, 0.8333, 0.3546], ["H", 0.6667, 0.6667, 0.3546], ["H", 0.6667, 0.1667, 0.3546], ["H", 0.8333, 0.5, 0.3546], ["H", 0.0, 0.8333, 0.3546], ["H", 1.0, 0.3333, 0.3546], ["Ga", 0.9975, 0.4988, 0.0002], ["Ga", 0.1676, 0.8323, 0.0005], ["Ga", 0.0032, 0.9999, 0.9969], ["Ga", 0.1658, 0.3316, 0.0016], ["Ga", 0.3338, 0.6667, 0.0036], ["Ga", 0.3303, 0.1605, 0.997], ["Ga", 0.5028, 0.4988, 0.0041], ["Ga", 0.6676, 0.8379, 0.0017], ["Ga", 0.5003, 0.0003, 0.9984], ["Ga", 0.6677, 0.3316, 0.9991], ["Ga", 0.8366, 0.667, 0.0011], ["Ga", 0.8354, 0.1701, 0.9976], ["N", 0.1649, 0.6651, 0.0145], ["N", 0.3337, 0.9994, 0.0141], ["N", 0.168, 0.1654, 0.0133], ["N", 0.3338, 0.498, 0.0154], ["N", 0.5001, 0.8351, 0.015], ["N", 0.4978, 0.3276, 0.0131], ["N", 0.6684, 0.6686, 0.0153], ["N", 0.8391, 0.0043, 0.0127], ["N", 0.6683, 0.1653, 0.0135], ["N", 0.8305, 0.4986, 0.0148], ["N", 0.0021, 0.8356, 0.0138], ["N", 0.0015, 0.3341, 0.0144], ["Ga", 0.1654, 0.6665, 0.0578], ["Ga", 0.3339, 0.0004, 0.057], ["Ga", 0.1671, 0.1657, 0.0568], ["Ga", 0.3328, 0.4992, 0.0585], ["Ga", 0.5006, 0.8349, 0.0579], ["Ga", 0.4994, 0.3307, 0.0571], ["Ga", 0.6676, 0.6676, 0.0582], ["Ga", 0.8355, 0.002, 0.0566], ["Ga", 0.6671, 0.1661, 0.0567], ["Ga", 0.8325, 0.4995, 0.0576], ["Ga", 0.0004, 0.8345, 0.0572], ["Ga", 0.9995, 0.3331, 0.0574], ["N", 0.0, 0.5, 0.0717], ["N", 0.1667, 0.8333, 0.0717], ["N", 0.0, 0.0, 0.0717], ["N", 0.1667, 0.3333, 0.0717], ["N", 0.3333, 0.6667, 0.0717], ["N", 0.3333, 0.1667, 0.0717], ["N", 0.5, 0.5, 0.0717], ["N", 0.6667, 0.8333, 0.0717], ["N", 0.5, 0.0, 0.0717], ["N", 0.6667, 0.3333, 0.0717], ["N", 0.8333, 0.6667, 0.0717], ["N", 0.8333, 0.1667, 0.0717], ["Ga", 0.0, 0.5, 0.1151], ["Ga", 0.1667, 0.8333, 0.1151], ["Ga", 0.0, 0.0, 0.1151], ["Ga", 0.1667, 0.3333, 0.1151], ["Ga", 0.3333, 0.6667, 0.1151], ["Ga", 0.3333, 0.1667, 0.1151], ["Ga", 0.5, 0.5, 0.1151], ["Ga", 0.6667, 0.8333, 0.1151], ["Ga", 0.5, 0.0, 0.1151], ["Ga", 0.6667, 0.3333, 0.1151], ["Ga", 0.8333, 0.6667, 0.1151], ["Ga", 0.8333, 0.1667, 0.1151], ["N", 0.1667, 0.6667, 0.1292], ["N", 0.3333, 1.0, 0.1292], ["N", 0.1667, 0.1667, 0.1292], ["N", 0.3333, 0.5, 0.1292], ["N", 0.5, 0.8333, 0.1292], ["N", 0.5, 0.3333, 0.1292], ["N", 0.6667, 0.6667, 0.1292], ["N", 0.8333, 1.0, 0.1292], ["N", 0.6667, 0.1667, 0.1292], ["N", 0.8333, 0.5, 0.1292], ["N", 0.0, 0.8333, 0.1292], ["N", 1.0, 0.3333, 0.1292], ["Ga", 0.1667, 0.6667, 0.1726], ["Ga", 0.3333, 1.0, 0.1726], ["Ga", 0.1667, 0.1667, 0.1726], ["Ga", 0.3333, 0.5, 0.1726], ["Ga", 0.5, 0.8333, 0.1726], ["Ga", 0.5, 0.3333, 0.1726], ["Ga", 0.6667, 0.6667, 0.1726], ["Ga", 0.8333, 1.0, 0.1726], ["Ga", 0.6667, 0.1667, 0.1726], ["Ga", 0.8333, 0.5, 0.1726], ["Ga", 0.0, 0.8333, 0.1726], ["Ga", 1.0, 0.3333, 0.1726], ["N", 0.0, 0.5, 0.1868], ["N", 0.1667, 0.8333, 0.1868], ["N", 0.0, 0.0, 0.1868], ["N", 0.1667, 0.3333, 0.1868], ["N", 0.3333, 0.6667, 0.1868], ["N", 0.3333, 0.1667, 0.1868], ["N", 0.5, 0.5, 0.1868], ["N", 0.6667, 0.8333, 0.1868], ["N", 0.5, 0.0, 0.1868], ["N", 0.6667, 0.3333, 0.1868], ["N", 0.8333, 0.6667, 0.1868], ["N", 0.8333, 0.1667, 0.1868], ["Ga", 0.0, 0.5, 0.2301], ["Ga", 0.1667, 0.8333, 0.2301], ["Ga", 0.0, 0.0, 0.2301], ["Ga", 0.1667, 0.3333, 0.2301], ["Ga", 0.3333, 0.6667, 0.2301], ["Ga", 0.3333, 0.1667, 0.2301], ["Ga", 0.5, 0.5, 0.2301], ["Ga", 0.6667, 0.8333, 0.2301], ["Ga", 0.5, 0.0, 0.2301], ["Ga", 0.6667, 0.3333, 0.2301], ["Ga", 0.8333, 0.6667, 0.2301], ["Ga", 0.8333, 0.1667, 0.2301], ["N", 0.1667, 0.6667, 0.2443], ["N", 0.3333, 1.0, 0.2443], ["N", 0.1667, 0.1667, 0.2443], ["N", 0.3333, 0.5, 0.2443], ["N", 0.5, 0.8333, 0.2443], ["N", 0.5, 0.3333, 0.2443], ["N", 0.6667, 0.6667, 0.2443], ["N", 0.8333, 1.0, 0.2443], ["N", 0.6667, 0.1667, 0.2443], ["N", 0.8333, 0.5, 0.2443], ["N", 0.0, 0.8333, 0.2443], ["N", 1.0, 0.3333, 0.2443], ["H", 0.3333, 1.0, 0.2669], ["H", 0.1667, 0.1667, 0.2669], ["H", 0.3333, 0.5, 0.2669], ["H", 0.5, 0.8333, 0.2669], ["H", 0.6667, 0.6667, 0.2669], ["H", 0.6667, 0.1667, 0.2669], ["H", 0.8333, 0.5, 0.2669], ["H", 0.0, 0.8333, 0.2669], ["H", 1.0, 0.3333, 0.2669], ["Lu", 0.5743, 0.2514, 0.7486], ["O", 0.5131, 0.391, 0.7718], ["Ti", 0.9121, 0.2493, 0.7446], ["Ti", 0.4669, 0.7068, 0.7553], ["O", 0.9306, 0.6456, 0.7945], ["O", 0.5043, 0.8244, 0.7208], ["Lu", 0.9932, 0.1589, 0.6853], ["Lu", 0.6462, 0.4807, 0.8881], ["Lu", 0.6357, 0.0163, 0.6879], ["O", 0.9935, 0.6277, 0.8538], ["O", 0.7718, 0.2138, 0.8431], ["O", 0.4673, 0.278, 0.8225], ["O", 0.3563, 0.6495, 0.6644], ["O", 0.9408, 0.6561, 0.7181], ["O", 0.8214, 0.1611, 0.6621], ["O", 0.6906, 0.1965, 0.9054], ["Ti", 0.3775, 0.3998, 0.7498], ["O", 0.6377, 0.9735, 0.8118], ["O", 0.1395, 0.8379, 0.763], ["O", 0.6337, 0.6512, 0.9094], ["O", 0.0115, 0.5035, 0.6655], ["O", 0.6458, 0.3343, 0.6614], ["O", 0.7614, 0.7995, 0.7111], ["O", 0.2428, 0.0967, 0.8566], ["O", 0.5051, 0.5161, 0.9619], ["O", 0.1554, 0.0598, 0.7976], ["Ti", 0.8133, 0.1495, 0.8049], ["O", 0.9419, 0.8384, 0.8298], ["Lu", 0.9033, 0.8954, 0.8739], ["O", 0.8474, 0.6629, 0.6628], ["O", 0.157, 0.3374, 0.6638], ["Ti", 0.3354, 0.011, 0.6785], ["O", 0.4847, 0.0682, 0.836], ["Ti", 0.6244, 0.2483, 0.826], ["O", 0.8146, 0.086, 0.7176], ["Ti", 0.8319, 0.3563, 0.9369], ["Lu", 0.3651, 0.8114, 0.9301], ["O", 0.6491, 0.8589, 0.6612], ["Lu", 0.0168, 0.6043, 0.7533], ["O", 0.187, 0.3456, 0.9596], ["Ti", 0.3199, 0.289, 0.8699], ["O", 0.4079, 0.7593, 0.8415], ["O", 0.705, 0.8582, 0.8554], ["Lu", 0.3416, 0.8862, 0.7404], ["O", 0.1645, 0.8279, 0.9593], ["Lu", 0.8933, 0.4057, 0.8695], ["O", 0.3986, 0.8015, 0.7785], ["O", 0.5241, 0.8637, 0.8992], ["O", 0.4976, 0.0831, 0.7118], ["Lu", 0.1821, 0.5186, 0.6919], ["O", 0.3313, 0.6472, 0.9625], ["O", 0.6893, 0.2427, 0.7901], ["Lu", 0.7498, 0.8496, 0.8081], ["Lu", 0.4989, 0.1533, 0.9283], ["Lu", 0.207, 0.0786, 0.7479], ["O", 0.9313, 0.0922, 0.822], ["Lu", 0.175, 0.8168, 0.8728], ["O", 0.2213, 0.9541, 0.7118], ["Ti", 0.1638, 0.9599, 0.9367], ["O", 0.0568, 0.884, 0.9015], ["O", 0.4636, 0.4782, 0.856], ["O", 0.1025, 0.4527, 0.8561], ["O", 0.4072, 0.5391, 0.7838], ["O", 0.6316, 0.4153, 0.7132], ["Lu", 0.5489, 0.6838, 0.6885], ["Ti", 0.4883, 0.4693, 0.8105], ["Ti", 0.4391, 0.8876, 0.8163], ["O", 0.3559, 0.5537, 0.9088], ["O", 0.37, 0.2666, 0.722], ["Ti", 0.1644, 0.4794, 0.8915], ["O", 0.8141, 0.4667, 0.9073], ["Ti", 0.5063, 0.3429, 0.6839], ["O", 0.2408, 0.3116, 0.8268], ["O", 0.1758, 0.869, 0.6604], ["O", 0.4857, 0.9898, 0.9584], ["Ti", 0.1081, 0.2157, 0.8022], ["O", 0.4497, 0.2873, 0.8958], ["O", 0.2044, 0.6528, 0.7308], ["O", 0.7873, 0.6724, 0.8679], ["O", 0.2006, 0.6655, 0.8976], ["O", 0.84, 0.3628, 0.7373], ["O", 0.7249, 0.4268, 0.8457], ["O", 0.0353, 0.0169, 0.9555], ["O", 0.4103, 0.5505, 0.7255], ["Ti", 0.3418, 0.5016, 0.9466], ["O", 0.8196, 0.6732, 0.9608], ["Ti", 0.8505, 0.6278, 0.8349], ["O", 0.3134, 0.9622, 0.9102], ["Lu", 0.8324, 0.4916, 0.6883], ["O", 0.6587, 0.6157, 0.8133], ["O", 0.2438, 0.8867, 0.8241], ["Ti", 0.028, 0.8411, 0.7924], ["O", 0.5068, 0.489, 0.6642], ["O", 0.6603, 0.8263, 0.9611], ["O", 0.2051, 0.2685, 0.7649], ["O", 0.9854, 0.299, 0.7861], ["O", 0.9065, 0.8772, 0.7726], ["Lu", 0.5169, 0.6975, 0.8739], ["Lu", 0.6966, 0.0384, 0.8794], ["O", 0.8585, 0.1977, 0.9572], ["Ti", 0.826, 0.9292, 0.739], ["O", 0.0611, 0.3269, 0.721], ["Lu", 0.9903, 0.8396, 0.6916], ["O", 0.356, 0.1737, 0.6622], ["O", 0.8133, 0.0636, 0.769], ["O", 0.9961, 0.9964, 0.6612], ["O", 0.3175, 0.1297, 0.956], ["O", 0.0109, 0.0176, 0.7231], ["O", 0.6431, 0.7843, 0.765], ["O", 0.8771, 0.0482, 0.897], ["O", 0.9602, 0.4831, 0.9609], ["O", 0.6631, 0.3129, 0.9582], ["Lu", 0.0074, 0.1805, 0.9299], ["O", 0.3908, 0.0772, 0.769], ["Ti", 0.3115, 0.08, 0.8216], ["Ti", 0.6741, 0.6832, 0.9477], ["O", 0.1916, 0.2945, 0.8935], ["O", 0.9925, 0.3654, 0.9095], ["O", 0.4664, 0.9822, 0.6585]]}, "definitions": "The barrier for holes is the channel's valence edge less the insulator's, and that for electrons is the insulator's conduction edge less the channel's. By our own rule, the glass's valence edge passes over one filled level for every 20 anions, which in oxides usually puts it 0.2 to 0.7 eV under the highest, and with nitrogen can put it further. Its conduction edge passes over up to as many empty levels that are spread over fewer than ten atoms.", "run_times": ["r²SCAN and HSE06 on the channel's crystal (4 atoms): 11 s on 16 vCPUs (Intel Xeon).", "melt, quench and vibrations of the glass with PET-MAD, 6 runs (99 atoms): 844 to 4,492 s each on 4 vCPUs (AMD EPYC, Intel Xeon).", "r²SCAN relaxation of the glass in the DFT code, 6 runs (99 atoms): 146 to 550 s each on 16 vCPUs (AMD EPYC, Intel Xeon).", "levels of the glass in the DFT code, once with HSE06 and twice with dielectric-dependent PBE0, 6 runs (99 atoms): 419 to 1,345 s each on 16 vCPUs (AMD EPYC, Intel Xeon).", "melt and quench of the insulator on the channel with PET-MAD, 10 runs (287 atoms): 708 to 1,619 s each on 16 vCPUs (AMD EPYC, Intel Xeon).", "r²SCAN relaxation of the stack in the DFT code, 10 runs (377 atoms): 442 to 750 s each on 16 vCPUs (AMD EPYC, Intel Xeon)."]}